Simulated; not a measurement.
{"formula": "CuMnO2", "space_group": "C2/m", "property": "a calculation that gave no result", "of": "the paramagnet's gap, local moment and mass enhancement, from its frontier d bands alone", "method": {"name": "DMFT on the frontier bands, starting from the crystal as relaxed in r²SCAN+U (U = 1.7 eV on Mn)", "program": "Quantum ESPRESSO 7.5", "settings": {"bands": "r2scan", "kelvin": 600}, "in_general": "Dynamical mean-field theory, by quantum Monte Carlo without magnetic order, on only the r²SCAN d bands at the Fermi level, which must stand apart. U and J come from the constrained RPA, raised by 15% (PBEsol's by 30%) where only some d orbitals count. Only density–density terms are kept. Correlations between atoms, spin–orbit coupling and other bands, which may narrow a gap, are left out. Quantum ESPRESSO gives the bands, our DFT code U and J, w2dynamics the impurity's solution, and TRIQS the lattice sums. Our own scripts choose the bands, run the loop, fit the self-energy, and derive gaps, masses and γ."}, "notes": ["Its times may leave out other runs that it had begun."], "structure": {"cell": {"a": 5.617, "b": 2.895, "c": 5.87, "beta": 103.99}, "sites": [["Cu", "2a", 0, 0, 0], ["Mn", "2d", 0, 0.5, 0.5], ["O", "4i", 0.0937, 0, 0.3197]], "relaxed_in": "r²SCAN+U (U = 1.7 eV on Mn)", "starting_structure": "a calculated one from the Materials Project"}, "notes_on_the_results": {"notes": ["In r²SCAN without spin, other bands cross Mn's d bands or pass the Fermi level beside them, so neither some of its d orbitals nor all five can be treated alone. Its states at the Fermi level are mostly of three d orbitals. Bands from beneath, largely Cu's d states, cross or mix with their bands in 1% of the zone, about 0.9 eV below the Fermi level."]}, "run_times": {"this_calculation": ["Quantum ESPRESSO, r²SCAN ground state and orbital-projected bands (4 atoms): 2.1 min on 16 vCPUs (Intel Xeon)."]}}